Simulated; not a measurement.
{"what": "Decomposition of Ru(CO)4 in the gas", "formula": "RuC4O4", "about": "The first step by which one uncharged molecule falls into two, in the gas, which competes with atomic layer deposition. Routes of several steps, chains of radicals, reactions between molecules and those on surfaces weren't searched, and any of them can be far faster. The molecule is a precursor, a co-reactant or a possible by-product of a cycle that deposits a conductor, and may never have been made. Formulas show which atoms are joined, and no multiple bonds.", "method": {"program": "The DFT code, in Gaussian basis sets, with all electrons and scalar relativity (X2C), but for the values that are marked as in plane waves.", "search": "The learned potential OrbMol-v2 searched each species' shapes, conformers and spins. It also ranked the breaking of every bond outside a ring, and the usual eliminations, in which an atom or group moves through a ring of up to six to another that then leaves. It sought the saddles of up to six with low products. DFT followed the loss of each ligand from a metal, and what the potential found likeliest of the rest. Retro-ene steps, those that break two bonds of a ring, and most within one alkyl group weren't searched.", "structures": "The lowest few forms of each low spin, and the saddles, were relaxed in PBE0-D3(BJ), which also gave the harmonic vibrations. That used x2c-TZVPPall on C and H, and the energies' basis on other atoms.", "energies": "Single points on those structures, each with a search for lower electronic states, in x2c-TZVPPall (quadruple zeta from K on) with added diffuse functions, and with no counterpoise correction. Open shells are unrestricted, and so is a singlet where that lowers it. Each species has the spin that is lowest in ωB97M-V, which is the main method, and a saddle has the molecule's. ωB97M(2) is a double hybrid, which can fail badly for a partly filled d shell.", "CCSD(T)": "On restricted Hartree–Fock orbitals, in x2c-TZVPPall, plus MP2's change on going to x2c-QZVPPall with added diffuse functions. Hf to Hg instead have cc-pwCVTZ-PP and cc-pwCVQZ-PP, with core potentials. The valence is correlated, with any shells just under it. It isn't extrapolated to a complete basis.", "plane_waves": "Four functionals that are used on metals' surfaces are shown for comparison, and enter no rate. They are PAW single points on the same structures and spins, with 10 Å or more between periodic images, and cutoffs centred on 510 or 570 eV. RPBE has no dispersion, and optB88-vdW is close kin to rev-vdW-DF2, so their agreement shows little.", "thermal_terms": "An ideal gas of rigid rotors with unscaled harmonic vibrations, in one conformer. The entropy of modes under about 100 cm⁻¹ is damped by Grimme's formula. All the methods share these terms, and the spin–orbit shift.", "charges_and_bond_orders": "Intrinsic charges come from the DFT code's own form of intrinsic atomic orbitals, and bond orders are Wiberg–Mayer indices in similar orbitals.", "rates": "A channel with a saddle has transition-state theory's rate, with no tunnelling. One without is a rough ceiling, as no path was calculated: the equilibrium constant, times the rate at which its products would rejoin at every collision of hard spheres 5 Å across. That ceiling and kT/h cap every channel. A barrier to rejoining, a change of spin or the need to line up can make the real rate lower by powers of ten. Each is then slowed to 100 Pa of N2 by Lindemann and Hinshelwood's formula, with strong collisions and harmonic states. They're forward rates alone, and an error of 10 kJ/mol changes one 8-fold at 300 °C. The shared entropies' error can be tenfold too, and isn't in the spread."}, "check_against_measurements": "On 25 measured binding enthalpies of neutral ligands (mostly CO on transition metals, and amines and ethers on group 13), ωB97M-V is off by a mean of 13 kJ/mol (12%), and misses the marks that were set beforehand. On 19 measured enthalpies of splitting dimers (halides of Li, Na, K, Al, Ga, In, Sn and Fe, and Al2Me6), ωB97M-V is off by a mean of 5 kJ/mol (3.1%), and passes the marks that were set beforehand. Its cases on iron's chlorides hadn't all given a value. Against 5 measured rates of silanes' and aluminium alkyls' eliminations at high pressure, the rates were off by a mean factor of 18.1 in ωB97M-V, 19.8 in PBE0-D3(BJ) and 86.0 in r²SCAN-D4. As free-energy barriers, in ωB97M-V, 8 differences between them of over 0.2 eV (0.68 on average) were 29% off, and 100% had the right sign. So ωB97M-V missed our pass mark (tenfold, with differences under 50% off and 85% right in sign). No transition metal's rate was checked, nor the slowing at low pressure.", "searched": {"starts_of_the_molecule": 26, "channels_ranked_by_the_learned_potential": 3, "saddles_sought": 0, "saddles_that_it_found": 0}, "doubts": ["Some of these results are doubtful; see the notes after them."], "channels": [{"reaction": "Ru(CO)4 → Ru(CO)3 + CO", "how": "a ligand leaves the metal", "products_less_the_molecule": {"enthalpy_at_298_K_kJ_per_mol": {"ωB97M-V": 157.5, "PBE0-D3(BJ)": 178.1, "r²SCAN-D4": 184.9, "ωB97M(2)": 171.1, "CCSD(T)": 162.2}, "agreement": "They agree on its sign, and span 27 kJ/mol, or 17% of ωB97M-V's.", "the_same_in_plane_waves": {"rev-vdW-DF2": 180.9, "r²SCAN+rVV10": 186.3, "optB88-vdW": 177.9, "RPBE": 153.3}, "spin–orbit_shift_within_those_kJ_per_mol (self-consistent two-component PBE0's)": -0.1, "PBE0-D3(BJ)_entropy_at_298_K_and_1_bar_J_per_mol_K": 154}, "ceiling_on_the_forward_rate_at_300_°C": {"log10_per_s_in_100_Pa_of_N2": {"ωB97M-V": 2.4, "PBE0-D3(BJ)": 1.2, "r²SCAN-D4": 0.7, "ωB97M(2)": 1.6, "CCSD(T)": 2.1}, "in_ωB97M-V": {"at_high_pressure": {"log10_per_s": 3.7, "Arrhenius_energy_kJ_per_mol": 157, "log10_of_the_prefactor_per_s": 18.1}, "log10_of_the_share_of_10_Pa_of_this_reactant_that_this_step_alone_would_split_at_equilibrium": -1.1}}}, {"reaction": "Ru3(CO)12 → Ru3(CO)11 + CO", "how": "a ligand leaves the metal", "products_less_the_molecule": {"enthalpy_at_298_K_kJ_per_mol": {"ωB97M-V": 186.4, "PBE0-D3(BJ)": 165.5, "r²SCAN-D4": 160.7, "ωB97M(2)": 179.5}, "agreement": "They agree on its sign, and span 26 kJ/mol, or 14% of ωB97M-V's.", "the_same_in_plane_waves": {"rev-vdW-DF2": 145.3, "r²SCAN+rVV10": 161.0, "optB88-vdW": 143.1, "RPBE": 105.3}, "spin–orbit_shift_within_those_kJ_per_mol (self-consistent two-component PBE0's)": -0.2, "PBE0-D3(BJ)_entropy_at_298_K_and_1_bar_J_per_mol_K": 170}, "ceiling_on_the_forward_rate_at_300_°C": {"log10_per_s_in_100_Pa_of_N2": {"ωB97M-V": 1.8, "PBE0-D3(BJ)": 3.7, "r²SCAN-D4": 4.1, "ωB97M(2)": 2.4}, "in_ωB97M-V": {"at_high_pressure": {"log10_per_s": 1.8, "Arrhenius_energy_kJ_per_mol": 184, "log10_of_the_prefactor_per_s": 18.6}, "log10_of_the_share_of_10_Pa_of_this_reactant_that_this_step_alone_would_split_at_equilibrium": -2.0}}}], "oligomers": {"Ru3(CO)12 → 3 Ru(CO)4": {"enthalpy_at_298_K_kJ_per_mol": {"ωB97M-V": 371.0, "PBE0-D3(BJ)": 367.8, "r²SCAN-D4": 378.1, "ωB97M(2)": 466.6}, "agreement": "They agree on its sign, and span 99 kJ/mol, or 27% of ωB97M-V's.", "the_same_in_plane_waves": {"rev-vdW-DF2": 342.7, "r²SCAN+rVV10": 392.2, "optB88-vdW": 342.8, "RPBE": 195.6}, "spin–orbit_shift_within_those_kJ_per_mol (self-consistent two-component PBE0's)": 0.1, "PBE0-D3(BJ)_entropy_at_298_K_and_1_bar_J_per_mol_K": 423}, "log10_of_the_share_of_formula_units_that_are_single_in_10_Pa": {"100 °C": {"ωB97M-V": -7.7, "PBE0-D3(BJ)": -7.5, "r²SCAN-D4": -8.0, "ωB97M(2)": -12.2}, "200 °C": {"ωB97M-V": -4.0, "PBE0-D3(BJ)": -3.9, "r²SCAN-D4": -4.3, "ωB97M(2)": -7.5}, "300 °C": {"ωB97M-V": -1.6, "PBE0-D3(BJ)": -1.5, "r²SCAN-D4": -1.8, "ωB97M(2)": -4.5}, "400 °C": {"ωB97M-V": 0.0, "PBE0-D3(BJ)": 0.0, "r²SCAN-D4": -0.1, "ωB97M(2)": -2.4}}}, "these_channels_together": {"conditions": "10 Pa of the vapour in 100 Pa of N2. In ωB97M-V at 300 °C the fastest is Ru3(CO)12 → Ru3(CO)11 + CO, which has only a ceiling. Each channel is weighted by the share of the formula units that are in its reactant.", "fastest_of_them_at_300_°C": "the same in every method", "log10_of_the_ceiling_on_the_forward_rate_per_s": {"100 °C": {"ωB97M-V": -7.3, "PBE0-D3(BJ)": -4.3, "r²SCAN-D4": -3.7, "ωB97M(2)": -6.3}, "200 °C": {"ωB97M-V": -1.8, "PBE0-D3(BJ)": 0.5, "r²SCAN-D4": 1.1, "ωB97M(2)": -1.0}, "300 °C": {"ωB97M-V": 1.8, "PBE0-D3(BJ)": 3.7, "r²SCAN-D4": 4.1, "ωB97M(2)": 2.4}, "400 °C": {"ωB97M-V": 3.8, "PBE0-D3(BJ)": 4.4, "r²SCAN-D4": 5.4, "ωB97M(2)": 4.8}}, "spread_across_methods_in_powers_of_ten": {"100 °C": 3.6, "200 °C": 2.8, "300 °C": 2.3, "400 °C": 1.5}, "°C_at_which_the_ceiling_on_the_forward_rate_reaches_0.01_per_s": {"ωB97M-V": 195, "PBE0-D3(BJ)": 140, "r²SCAN-D4": 130, "ωB97M(2)": 175}, "°C_at_which_Ru3(CO)12 → Ru3(CO)11 + CO_alone_would_split_1%_of_10_Pa_of_its_reactant_at_equilibrium": {"ωB97M-V": 300, "PBE0-D3(BJ)": 235, "r²SCAN-D4": 220, "ωB97M(2)": 280}}, "species": [{"species": "Ru(CO)4", "spin_in_ωB97M-V": "singlet", "spins_relaxed_in_DFT": ["singlet"], "in_PBE0-D3(BJ)": {"ligands": [{"ligand": "CO", "count": 2, "distances_Å": {"Ru–C": [1.939]}, "summed_bond_order": 0.83, "intrinsic_charge_e": -0.02}, {"ligand": "CO", "count": 2, "distances_Å": {"Ru–C": [1.909]}, "summed_bond_order": 0.94, "intrinsic_charge_e": -0.09}], "centre's_charge_e": {"intrinsic": 0.21, "Bader": 0.61}, "dipole_moment_D": 0.99, "highest_filled_level_eV": -6.85, "orbital_gap_eV": 3.72, "zero_point_energy_kJ_per_mol": 86.2, "entropy_at_298_K_J_per_mol_K": 409, "atoms_Å": "Ru 0.000 0.000 0.000; C 0.989 0.893 1.409; O 1.563 1.342 2.278; C 1.534 -0.043 -1.136; O 2.371 0.105 -1.895; C -0.979 -1.199 -1.167; O -1.544 -1.962 -1.789; C -1.559 1.048 0.343; O -2.418 1.795 0.395"}}, {"species": "Ru3(CO)12", "spin_in_ωB97M-V": "singlet", "spins_relaxed_in_DFT": ["singlet"], "in_PBE0-D3(BJ)": {"ligands": [{"ligand": "CO", "count": 6, "distances_Å": {"Ru–C": [1.937]}, "summed_bond_order": 0.76, "intrinsic_charge_e": -0.12}, {"ligand": "CO", "count": 6, "distances_Å": {"Ru–C": [1.902]}, "summed_bond_order": 0.82, "intrinsic_charge_e": -0.08}], "distances_from_the_first_centre_to_the_others_Å": [2.849, 2.849], "first_centre's_charge_e": {"intrinsic": 0.4, "Bader": 0.58}, "atoms_Å": "Ru 0.000 0.000 0.000; C -0.685 0.552 -1.726; O -0.992 0.958 -2.742; C 0.517 -0.675 1.740; O 0.926 -1.006 2.748; C 0.201 1.816 0.530; O 0.346 2.889 0.873; C 1.725 -0.398 -0.695; O 2.750 -0.611 -1.139; Ru -1.156 -2.604 -0.037; C -0.844 -2.294 -1.923; O -0.638 -2.235 -3.040; C -2.489 -3.919 -0.366; O -3.270 -4.712 -0.597; C -1.488 -2.706 1.868; O -1.681 -2.892 2.974; C 0.419 -3.665 0.075; O 1.346 -4.316 0.173; Ru -2.806 -0.319 0.375; C -3.210 -0.759 -1.468; O -3.564 -0.978 -2.526; C -2.214 0.039 2.183; O -1.975 0.308 3.262; C -3.373 1.486 0.177; O -3.735 2.554 0.030; C -4.406 -1.168 0.955; O -5.360 -1.655 1.334"}}, {"species": "Ru(CO)3", "spin_in_ωB97M-V": "singlet", "spins_relaxed_in_DFT": ["singlet", "triplet"], "other_low_spins'_electronic_energies_over_it_kJ_per_mol": {"triplet": {"ωB97M-V": 30.8, "PBE0-D3(BJ)": 32.8, "r²SCAN-D4": 33.7, "ωB97M(2)": 52.9}}, "in_PBE0-D3(BJ)": {"ligands": [{"ligand": "CO", "count": 1, "distances_Å": {"Ru–C": [1.799]}, "summed_bond_order": 1.38, "intrinsic_charge_e": 0.01}, {"ligand": "CO", "count": 2, "distances_Å": {"Ru–C": [1.918]}, "summed_bond_order": 0.94, "intrinsic_charge_e": -0.09}], "centre's_charge_e": {"intrinsic": 0.17, "Bader": 0.53}, "atoms_Å": "Ru 0.000 0.000 0.000; C 1.576 0.744 0.447; O 2.576 1.233 0.719; C 0.971 -1.352 -0.952; O 1.590 -2.229 -1.337; C -0.698 0.609 1.679; O -1.006 0.822 2.756"}}, {"species": "CO", "spin_in_ωB97M-V": "singlet", "in_PBE0-D3(BJ)": {"bond_lengths_Å": {"C–O": [1.12]}, "atoms_Å": "C 0.000 0.000 0.000; O -1.112 0.001 -0.160"}}, {"species": "Ru3(CO)11", "spin_in_ωB97M-V": "singlet", "spins_relaxed_in_DFT": ["singlet", "triplet"], "in_PBE0-D3(BJ)": {"ligands": [{"ligand": "CO", "count": 1, "distances_Å": {"Ru–C": [1.929]}, "summed_bond_order": 0.79, "intrinsic_charge_e": -0.14}, {"ligand": "CO", "count": 2, "distances_Å": {"Ru–C": [1.948]}, "summed_bond_order": 0.75, "intrinsic_charge_e": -0.09}, {"ligand": "CO", "count": 3, "distances_Å": {"Ru–C": [1.907]}, "summed_bond_order": 0.81, "intrinsic_charge_e": -0.09}, {"ligand": "CO, bridging", "count": 1, "distances_Å": {"Ru–C": [2.055, 2.08]}, "summed_bond_order": 1.19, "intrinsic_charge_e": -0.26}, {"ligand": "CO", "count": 1, "distances_Å": {"Ru–C": [1.868]}, "summed_bond_order": 0.96, "intrinsic_charge_e": -0.03}, {"ligand": "CO, bridging", "count": 1, "distances_Å": {"Ru–C": [1.928, 2.47]}, "summed_bond_order": 1.04, "intrinsic_charge_e": -0.17}, {"ligand": "CO", "count": 1, "distances_Å": {"Ru–C": [1.96]}, "summed_bond_order": 0.76, "intrinsic_charge_e": -0.07}, {"ligand": "CO", "count": 1, "distances_Å": {"Ru–C": [1.884]}, "summed_bond_order": 0.94, "intrinsic_charge_e": -0.07}], "distances_from_the_first_centre_to_the_others_Å": [2.875, 3.027], "first_centre's_charge_e": {"intrinsic": 0.39, "Bader": 0.56}, "atoms_Å": "Ru 0.000 0.000 0.000; C -0.703 0.377 -1.757; O -1.083 0.638 -2.797; C 0.356 -0.553 1.834; O 0.605 -0.844 2.902; C 0.219 1.844 0.432; O 0.376 2.942 0.681; C 1.741 -0.434 -0.626; O 2.785 -0.664 -1.014; Ru -1.264 -2.540 -0.465; C -0.549 -2.565 -2.272; O -0.111 -2.619 -3.316; C -2.255 -4.167 -0.589; O -2.801 -5.160 -0.654; C -2.051 -2.048 1.368; O -2.133 -2.297 2.501; C 0.271 -3.335 0.246; O 1.191 -3.830 0.694; Ru -2.967 -0.466 0.377; C -3.271 -1.368 -1.299; O -3.758 -1.542 -2.325; C -2.768 1.138 1.486; O -2.733 2.111 2.071; C -4.735 -0.830 0.920; O -5.782 -1.092 1.284"}}], "relaxed_again_in_plane_waves": {"method": "From the same search, relaxed in rev-vdW-DF2 with the spin held, and with vibrations by finite differences. Its entropy is harmonic, at 1 bar, with softer modes raised to 50 cm⁻¹.", "species": [{"species": "Ru(CO)4", "in_rev-vdW-DF2": {"spin": "singlet", "entropy_at_298_K_J_per_mol_K": 423, "wavenumbers_cm⁻¹_(imaginary_as_negative)": "25 56 73 74 80 332 332 332 399 400 419 445 474 517 525 578 579 1980 1981 1999 2083"}}, {"species": "Ru3(CO)12", "in_rev-vdW-DF2": {"spin": "singlet", "entropy_at_298_K_J_per_mol_K": 879, "wavenumbers_cm⁻¹_(imaginary_as_negative)": "18 28 29 35 41 41 62 63 66 66 67 75 78 80 81 87 90 90 104 104 108 108 130 131 141 141 178 360 361 372 372 373 385 386 387 394 428 429 435 436 436 441 441 445 450 456 456 466 476 476 476 502 502 504 521 532 533 554 575 576 584 584 586 1979 1979 1986 1999 2000 2003 2004 2018 2020 2046 2046 2100", "unsettled_with_a_force_of_eV_per_Å": 0.082}}]}, "notes_on_the_results": {"doubts": ["The splitting of Ru3(CO)12 isn't counted as decomposition. In ωB97M-V, under 0.1% of the formula units in 10 Pa are single Ru(CO)4 at 100 °C, and 94.7% at 400 °C. The total lacks their reactions with each other, and the oligomers' own channels, but for a neutral ligand's loss.", "The energy to split Ru3(CO)12 by ωB97M(2) lies 88 kJ/mol outside the other functionals' 382 to 392 (all electronic). Either side may be wrong."]}, "run_times": ["search over shapes, conformers and spins, with the learned potential OrbMol-v2, 3 runs (2 to 9 atoms): 9 to 93 s each on 4 vCPUs (AMD EPYC, Intel Xeon).", "rev-vdW-DF2 relaxations and vibrations in plane waves, in the DFT code (9 atoms): 1,019 s on 8 vCPUs (AMD EPYC).", "single points in four functionals in plane waves, in the DFT code, 4 runs (2 to 9 atoms): 57 to 192 s each on 8 vCPUs (AMD EPYC).", "search over shapes, conformers and spins, with the learned potential OrbMol-v2, 2 runs (25 to 27 atoms): 158 to 211 s each on 16 vCPUs (Intel Xeon).", "rev-vdW-DF2 relaxations and vibrations in plane waves, in the DFT code (27 atoms): 3,457 s on 16 vCPUs (AMD EPYC).", "single points in four functionals in plane waves, in the DFT code, 3 runs (25 to 27 atoms): 108 to 173 s each on 16 vCPUs (AMD EPYC).", "PBE0-D3(BJ) relaxations and vibrations, in the DFT code, 3 runs (2 to 9 atoms): 9 to 2,438 s each on 4 vCPUs (AMD EPYC).", "single points in four functionals, with PBE0's charges and bond orders, in the DFT code, 4 runs (2 to 9 atoms): 7 to 200 s each on 4 vCPUs (AMD EPYC).", "survey of the ways to fall apart, with the learned potential OrbMol-v2 (9 atoms): 26 s on 4 vCPUs (AMD EPYC).", "PBE0 single points without and with spin–orbit coupling, in the DFT code, 3 runs (2 to 9 atoms): 4 to 17 s each on 4 vCPUs (AMD EPYC).", "CCSD(T) in a triple-zeta basis, and MP2 in a quadruple-zeta one, in the DFT code, 2 runs (7 to 9 atoms): 52 to 110 s each on 16 vCPUs (AMD EPYC).", "PBE0-D3(BJ) relaxations and vibrations, in the DFT code, 2 runs (25 to 27 atoms): 299 to 1,603 s each on one H200.", "single points in four functionals, with PBE0's charges and bond orders, in the DFT code, 2 runs (25 to 27 atoms): 569 to 594 s each on 16 vCPUs (AMD EPYC).", "PBE0 single points without and with spin–orbit coupling, in the DFT code, 2 runs (25 to 27 atoms): 37 to 48 s each on 16 vCPUs (AMD EPYC).", "CCSD(T) in a triple-zeta basis, and MP2 in a quadruple-zeta one, in the DFT code (2 atoms): 4 s on 4 vCPUs (AMD EPYC)."]}